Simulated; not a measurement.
{"formula": "MgZnO2", "space_group": "R-3m", "property": "Seebeck coefficient against doping and temperature", "of": {"carriers": "holes"}, "method": {"name": "Boltzmann equation at a constant relaxation time, on HSE06's bands with spin–orbit coupling, as our own script fitted them to its levels and r²SCAN's", "program": "The DFT code and BoltzTraP2 26.3.1"}, "notes": ["BoltzTraP2 interpolated the bands from 443 k-points that symmetry leaves distinct, and misses further points near the edges by about 2 meV.", "Each mass is that of one parabolic band with as many holes and the same conductivity or Seebeck coefficient.", "The values without an axis are for grains of all orientations side by side.", "While one sign of carrier conducts, the coefficient depends on how the relaxation time changes with energy, and not on its length. The second set of values has scattering in proportion to the density of states, which in doped crystals missed measurements by more, nearly always falling short, and sometimes had the wrong sign.", "Doping only moves the Fermi level in the static crystal's bands, which is crude at 10²¹ per cm³. Phonon drag and polarons are left out, and whether the crystal can be so doped or so heated isn't calculated.", "The remaining notes are on the crystal's structure and ground state.", "The gap in r²SCAN is typically 20 to 30% too narrow, by our tests."], "caution": "Some of these results are doubtful; see the notes after them.", "values": {"net_doping_per_cm3": [1e+18, 1e+19, 1e+20, 1e+21], "seebeck_coefficient_microvolt_per_K": {"300 K": [691, 494, 302, 164], "600 K": [847, 649, 453, 269], "900 K": [908, 710, 512, 317]}, "seebeck_coefficient_with_scattering_by_density_of_states_microvolt_per_K": {"300 K": [609, 411, 220, 62], "600 K": [725, 527, 332, 157], "900 K": [810, 611, 414, 230]}, "seebeck_coefficient_by_axis_microvolt_per_K": {"a": {"300 K": [682, 485, 292, 146], "600 K": [828, 630, 434, 252], "900 K": [897, 699, 501, 308]}, "c": {"300 K": [717, 520, 331, 204], "600 K": [883, 685, 488, 296], "900 K": [925, 726, 528, 330]}}, "conductivity_over_relaxation_time_1e18_per_ohm_m_s": {"300 K": [0.014, 0.14, 1.4, 14], "600 K": [0.015, 0.15, 1.5, 15], "900 K": [0.015, 0.15, 1.5, 15]}, "conductivity_over_relaxation_time_by_axis_1e18_per_ohm_m_s": {"a": {"300 K": [0.015, 0.15, 1.5, 15], "600 K": [0.014, 0.14, 1.4, 14], "900 K": [0.013, 0.13, 1.3, 13]}, "c": {"300 K": [0.011, 0.11, 1.1, 13], "600 K": [0.015, 0.15, 1.6, 17], "900 K": [0.017, 0.17, 1.7, 18]}}, "fermi_level_below_the_valence_band_top_eV": {"300 K": [-0.13, -0.07, -0.01, 0.08], "600 K": [-0.34, -0.22, -0.1, 0.03], "900 K": [-0.58, -0.4, -0.22, -0.03]}, "conductivity_mass_in_electron_masses": {"300 K": [2.1, 2.1, 2.1, 2.0], "600 K": [1.9, 1.9, 1.9, 1.9], "900 K": [1.9, 1.9, 1.9, 1.9]}, "seebeck_mass_in_electron_masses": {"300 K": [4.6, 4.7, 4.8, 6.9], "600 K": [7.8, 7.8, 7.9, 8.5], "900 K": [8.2, 8.3, 8.3, 8.4]}, "highest_power_factor_over_relaxation_time_1e10_W_per_m_K2_s": {"300 K": 38, "600 K": 110, "900 K": 150}, "doping_at_that_power_factor_per_cm3": {"300 K": 1e+21, "600 K": 1e+21, "900 K": 1e+21}, "seebeck_coefficient_at_that_power_factor_microvolt_per_K": {"300 K": 164, "600 K": 269, "900 K": 317}, "gap_of_these_bands_eV": 4.47}, "structure": {"cell": {"a": 3.001, "c": 14.626}, "sites": [["Mg", "3a", 0, 0, 0], ["Zn", "3b", 0, 0, 0.5], ["O", "6c", 0, 0, 0.2523]], "relaxed_in": "r²SCAN", "starting_structure": "a calculated one from the Alexandria database"}, "ground_state": {"method": "r²SCAN", "program": "dft", "energy_above_hull_meV_per_atom": 50, "magnetic_order": "none"}, "notes_on_the_results": {"notes": ["The bands are r²SCAN's, corrected by a fit to HSE06's own levels at 76 k-points. Near the edges the fit misses a point that is left out of it by about 3 meV, on average.", "The bands have a gap of 4.47 eV, against a gap of 3.38 eV in r²SCAN with spin–orbit coupling.", "Within 0.3 eV of their top, the valence bands have maxima at the zone-boundary point k = (0, 0, 1.5) (one valley, shared by 2 bands), at a point near k = (0.17, 0.17, 0) (6 valleys, 0.12 eV lower) and at a point near k = (0, 0.35, 0.78) (6 valleys, 0.28 eV lower). Here k is in the reciprocal axes of the conventional cell. Valleys with a barrier of under 15 meV between them count as one.", "The highest power factor is sought among the dopings of 10¹⁷ to 10²¹ per cm³ that give the coefficient the carriers' own sign, and leave the Fermi level within 0.5 eV of the gap. At 300, 600 and 900 K it is still rising at one of those limits."], "on_the_method": {"known_error": "In our only tests with gaps over 1 eV in r²SCAN, on three oxides and TiCoSb, whose gaps reach 2.2 eV, it fell short of all 14 measured coefficients, typically by a third."}}, "run_times": {"this_property": ["r²SCAN+SOC single point with band energies, 5 runs (4 atoms, 256 k-points): from 6 s (bands at 10 k-points) to 14 s (bands at 132 k-points) on 4 vCPUs (AMD EPYC), summing to 42 s.", "r²SCAN+SOC single point with band energies (4 atoms, 256 k-points, bands at 297 k-points): 9 s on 16 vCPUs (AMD EPYC).", "Gaussian-process model of a hybrid's correction to the bands, 3 runs: 2 s each on 4 vCPUs, summing to 6 s.", "HSE06+SOC single point with band energies, 2 runs (4 atoms, 196 k-points, light settings): 26 s (bands at 28 k-points) and 26 s (bands at 20 k-points) on 16 vCPUs (AMD EPYC).", "BoltzTraP2, band interpolation and Boltzmann transport (4 atoms, 6 bands, 443 irreducible k-points): 15 s on 4 vCPUs (AMD EPYC).", "BoltzTraP2, band interpolation and search for valleys (4 atoms, 6 bands, 443 irreducible k-points): 12 s on 4 vCPUs (AMD EPYC).", "Together these used 21 vCPU-minutes."]}}